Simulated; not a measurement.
{"property": "migration barrier of a dopant or an impurity", "host": "Y3Al5O12", "host_structure": "garnet", "guest": "Ta", "defect": "interstitial Ta", "charge": 2, "unpaired_electrons": 1, "choice_of_charge": "A rough first look in r²SCAN tried the charges +5, +4, +3 and +2. This one was taken as the lowest of those over part of the gap. It needn't be the stable one at a given Fermi level.", "definition": "The highest point of the lowest path that was found on which the guest can travel without end in at least one direction, counted from the defect's lowest form (a form is a relaxed local minimum), at a fixed charge and spin. As for diffusion in equilibrium, the path needn't pass through that form, though a guest that starts there has to get out of it first. The guest may take a host atom's site while that atom stays beside it (within 3.3 Å for the lowest form, unless the path has a lower one, and about 4.7 Å on the way, or 0.3 Å more in the larger cell). It leaves out the energy to form the defect, and any trapping at others.", "method": "Plane-wave PAW DFT in our DFT code, on the host's r²SCAN lattice, with the supercell fixed and all atoms free. Forms were relaxed from many starts and joined by climbing-image elastic bands, in r²SCAN at 420 eV, in 80 sites with one mean-value k-point. The search then went on from its low forms and hops in 320 sites with the Γ point. In all it took 232 relaxations and 208 bands in r²SCAN. r²SCAN's barrier is from single points on the deciding structures, at 520 eV with one mean-value k-point. HSE06's adds to each of those the change from r²SCAN to HSE06 in the 80-site cell, where both relaxed the forms and the bands. HSE06 had no search of its own. The number of unpaired electrons was held, and a path on which it changes could be lower. A charged cell has a uniform background, and no correction, which would nearly cancel in a barrier. There is no zero-point, thermal, spin–orbit or added dispersion term.", "known_errors": "Against measured barriers of interstitials, r²SCAN missed 13 in covalent semiconductors, mostly silicon, by 0.11 eV on average (at worst 0.75 too low); 5 of H, Li and He in TiO₂, SnO₂ and In₂O₃ by 0.42 eV on average (at worst 1.15 too low); and 10 loosely measured ones, most in nitrides, by 0.43 eV on average (at worst 1.15 too low). HSE06 did about as well. None was of a halogen or in HfO₂, ZrO₂ or Al₂O₃, and a measured barrier can include trapping or be along a harder direction. The search can miss a lower form or path. A second one, with other random starts and twice the effort, moved 3 of 97 barriers by over 0.1 eV. VASP, on the same structures, came within 0.02 eV of 18 r²SCAN barriers of closed-shell defects in hosts with a gap, on average, and 0.11 at worst.", "doubts": ["Some of these results are doubtful; see the notes after them."], "migration_barrier_eV": {"r2SCAN": 1.66, "HSE06": 1.81}, "r2SCAN_barrier_is_for_travel": "in all three dimensions", "directions": {"about": "These are r²SCAN's as relaxed, and those by extent count from form A. Directions and planes are in the conventional cell, and stand for their equivalents, which together may span more dimensions than one path does. All but the lowest had a lighter search, and so are upper bounds.", "r2SCAN_barriers_by_extent_of_travel_eV": {"in all three dimensions": 1.66}, "if_it_never_rests_on_a_host_site": {"r2SCAN_barrier_eV": 0.87, "from_a_form_whose_r2SCAN_energy_is_eV": 0.79, "which_is": "Ta between the sites, with a displaced Al atom 2.5 Å from it. Nearest to the guest are 4 O at 1.88 to 2.20 Å."}}, "path": {"about": "Structures and energies here are r²SCAN's as relaxed, before the final single points, and energies count from form A. A letter stands for all of a form's copies by symmetry, and a hop may be taken either way. Up to five of the lowest forms are listed, with those on the path. Other atoms than those named may lie well off their sites.", "forms": {"A": {"r2SCAN_energy_eV": 0.0, "is": "Ta 0.3 Å from a site of Al, with a displaced Al atom 2.7 Å from it. Nearest to the guest are 6 O at 2.05 to 2.18 Å."}, "B": {"r2SCAN_energy_eV": 0.73, "is": "Ta on a site of Al, with a displaced Al atom 2.7 Å from it. Nearest to the guest are 6 O at 2.03 to 2.16 Å."}, "C": {"r2SCAN_energy_eV": 0.79, "is": "Ta between the sites, with a displaced Al atom 2.5 Å from it. Nearest to the guest are 4 O at 1.88 to 2.20 Å."}, "D": {"r2SCAN_energy_eV": 0.91, "is": "Ta between the sites. Nearest to the guest are 5 O at 1.99 to 2.34 Å."}, "E": {"r2SCAN_energy_eV": 1.05, "is": "Ta between the sites. Nearest to the guest are 6 O at 1.96 to 2.40 Å."}, "F": {"r2SCAN_energy_eV": 1.12, "is": "Ta between the sites. Nearest to the guest are 6 O at 2.00 to 2.34 Å and 1 Al at 2.48 Å."}, "G": {"r2SCAN_energy_eV": 1.31, "is": "Ta between the sites. Nearest to the guest are 6 O at 2.02 to 2.26 Å."}, "H": {"r2SCAN_energy_eV": 1.56, "is": "Ta between the sites. Nearest to the guest are 3 O at 1.84 to 2.02 Å."}}, "hops": [{"hop": 1, "between": ["D", "C"], "largest_moves": "Al by 1.5 Å and Ta by 0.8 Å", "r2SCAN_energies_along_it_eV": [0.91, 1.11, 1.1, 1.38, 1.24, 0.79]}, {"hop": 2, "between": ["D", "E"], "largest_moves": "Ta by 0.9 Å", "r2SCAN_energies_along_it_eV": [0.91, 1.03, 1.11, 1.09, 1.05]}, {"hop": 3, "between": ["E", "G"], "largest_moves": "Al by 0.9 Å and Ta by 0.5 Å", "r2SCAN_energies_along_it_eV": [1.05, 1.09, 1.18, 1.44, 1.31]}, {"hop": 4, "between": ["D", "H"], "largest_moves": "Ta by 1.0 Å", "r2SCAN_energies_along_it_eV": [0.91, 1.19, 1.66, 1.61, 1.56], "is_the_highest": true, "its_moments_or_occupations_change_on_the_way": true}, {"hop": 5, "between": ["F", "H"], "largest_moves": "Ta by 1.2 Å", "r2SCAN_energies_along_it_eV": [1.12, 1.18, 1.41, 1.65, 1.56]}, {"hop": 6, "between": ["D", "F"], "largest_moves": "Al by 1.0 Å, Al by 1.0 Å and Ta by 0.5 Å", "r2SCAN_energies_along_it_eV": [0.91, 1.27, 1.39, 1.25, 1.12]}], "a_sequence_of_hops_that_repeats": [1, 2, 3, 3, 2, 4, 5, 6, 4, 5, 6, 1], "at_the_highest_saddle": "Nearest to the guest are 3 O at 1.95 to 2.00 Å.", "r2SCAN_top_of_the_lowest_path_found_that_passes_through_A_as_relaxed_eV": 1.82, "in_HSE06": "Its value is from another path than this one, which comes close in r²SCAN."}, "r2SCAN_as_relaxed_by_sites_in_the_supercell_eV": {"80": 1.72, "320": 1.66, "80, for the larger cell's form and saddle": 1.73}, "structures": {"about": "The cells are the host's r²SCAN ones. The atoms are those within 4.5 Å of the guest, in Å from it, as r²SCAN relaxed them. The saddle needn't lie beside the lowest form.", "space_group": "Ia-3d (230)", "conventional_cell_ang": [[12.009, 0.0, 0.0], [0.0, 12.009, 0.0], [0.0, 0.0, 12.009]], "supercell_ang": [[12.009, 12.009, 0.0], [12.009, -12.009, 0.0], [-12.009, 0.0, -12.009]], "lowest_form": ["Ta 0.00 0.00 0.00", "O 0.71 -1.73 -0.85", "O -0.45 0.60 -1.91", "O -1.96 0.38 0.56", "O 0.87 -0.17 1.88", "O -0.11 2.05 0.60", "O 2.01 0.74 -0.41", "Al -1.98 -1.28 1.35", "Y -2.86 0.22 -1.55", "Y -1.15 -3.08 -0.52", "Al 1.78 -2.88 -0.04", "Al 0.29 -1.26 3.14", "Y 0.21 -1.28 -3.17", "Al -1.29 3.23 -0.05", "Y 0.25 1.78 3.03", "Al 0.23 1.74 -3.09", "Y 3.26 0.23 1.45", "Al 3.23 0.19 -1.56", "O -1.08 -2.28 2.65", "Y 1.73 3.22 -0.05", "O 2.85 -2.20 1.17", "Al -3.26 1.02 1.63", "O -2.40 2.65 -1.30", "O -2.07 1.60 2.81", "O 2.64 -1.00 -2.72", "O 1.43 2.85 -2.44", "O -3.15 -2.18 -1.34", "O 0.59 -4.03 0.59", "O -3.34 -0.66 2.45", "O -2.20 -1.00 -3.46", "O -0.39 -0.11 4.25", "O -1.00 -3.18 -2.68", "O -4.22 1.01 0.17", "O -2.96 -2.96 1.17", "O 0.83 0.60 -4.29", "O 2.63 1.45 3.33", "O -0.15 4.44 -0.65", "O 4.45 -0.41 -0.42"], "highest_saddle": ["Ta 0.00 0.00 0.00", "O -1.32 0.28 -1.40", "O -0.57 -1.81 0.49", "O 1.84 0.58 0.50", "O 0.18 0.55 2.38", "Al 0.96 1.05 -2.19", "Al -2.53 1.04 -0.27", "Al 1.78 -0.16 2.11", "O 1.09 -0.82 -2.49", "O 0.42 2.62 -1.22", "O -1.77 2.20 0.81", "Y 0.80 2.57 1.27", "Y -0.80 -2.24 -1.96", "O -2.97 -0.26 0.83", "Al -2.33 -2.10 1.17", "O 2.05 -1.82 1.93", "Al 2.25 -2.03 -1.82", "Y -2.29 0.95 2.68", "O 1.13 -3.27 -1.26", "O 3.40 -1.45 -0.59", "O -1.88 -1.43 2.94", "Y 0.74 -3.51 1.17", "O 2.66 1.57 -2.22", "O -2.66 -2.69 -0.65", "O 0.13 1.33 -3.72", "Y 3.91 1.03 -0.33", "Y -2.34 0.93 -3.36", "O -3.57 1.64 -1.51", "O -2.65 -1.46 -3.09", "O 3.30 2.30 1.61", "Al -0.74 3.89 -1.81", "O 2.58 0.41 3.59", "Al 0.66 1.02 4.28", "O -1.67 -3.85 1.55"]}, "notes_on_the_results": {"doubts": ["By the program's test, r²SCAN's top is a crossing of two electronic states, and not a smooth saddle."]}, "warnings_in_any_run_including_those_set_aside": {"cutoff_below_recommended": "The cutoff of 420 eV is below the recommended 500 eV.", "changed_spin": "The magnetic moment of an atom or the cell changed by 0.3 Bohr magnetons between two SCF runs.", "changed_orbitals": "An atom's p, d or f electrons moved to other orbitals or atoms between two SCF runs.", "lost_moment": "An atom or the cell lost its initial magnetic moment.", "neb_electronic_states": "The barrier may be based on energies from two different electronic states.", "neb_end_point": "The last end point is at least 0.164 eV higher than another geometry on the same side of the energy maximum, so the barrier from this end point is underestimated.", "band_order_not_read": "Two electronic states cross at the path's highest point.", "barrier_in_doubt": "The path is highest at an end point, so it has no barrier, to the accuracy of force_tolerance."}, "run_times": ["a first look at one charge, with several r²SCAN relaxations side by side, in our DFT code (81 atoms): 538 s on 16 vCPUs (AMD EPYC).", "a stretch of the search, which is many r²SCAN relaxations and elastic bands, in our DFT code, 14 runs (81 to 321 atoms): 2,773 to 8,636 s each on 16 vCPUs (AMD EPYC).", "r²SCAN single point, in our DFT code, 2 runs (81 atoms): 15 s each on 16 vCPUs (AMD EPYC).", "r²SCAN single point, at the higher cutoff and on the finer mesh, in our DFT code, 6 runs (321 atoms): 158 to 251 s each on 16 vCPUs (AMD EPYC).", "relaxations in r²SCAN and then in HSE06, in our DFT code (81 atoms): 198 s on 16 vCPUs (AMD EPYC).", "elastic bands in r²SCAN and then in HSE06, with their ends' relaxations, in our DFT code, 5 runs (81 atoms): 1,538 to 3,760 s each on 16 vCPUs (AMD EPYC, Intel Xeon).", "HSE06 single point, in our DFT code (81 atoms): 95 s on 16 vCPUs (AMD EPYC)."]}